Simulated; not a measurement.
{"formula": "Ba2IrPdGe", "space_group": "P4/nmm", "property": "Mössbauer parameters", "of": {"nucleus": "193Ir"}, "method": {"name": "r²SCAN", "program": "dft", "known_error": "These runs use's own PAW data, which differ from the ground state's."}, "notes": ["Spin–orbit coupling is left out, which can move the gradients at and beside Ir. In our tests it moved some heavy elements' by next to nothing, and Bi's in Bi₂Se₃ by over half."], "values": {"sites": {"Ir": {"isomer_shift_mm_per_s": -0.51, "quadrupole_splitting_mm_per_s": 0.11, "Vzz_1e21_V_per_m2": 0.73, "asymmetry": 0, "Vzz_axis": "along c"}}}, "structure": {"origin_choice": 2, "cell": {"a": 4.336, "c": 15.532}, "sites": [["Ba", "2c", 0.25, 0.25, 0.1757], ["Ba", "2c", 0.25, 0.25, 0.5968], ["Ir", "2a", 0.75, 0.25, 0], ["Pd", "2c", 0.25, 0.25, 0.3827], ["Ge", "2c", 0.25, 0.25, 0.9194]], "relaxed_in": "r²SCAN", "starting_structure": "a calculated one from the Alexandria database"}, "ground_state": {"method": "r²SCAN", "program": "dft", "energy_above_hull_meV_per_atom": 49, "magnetic_order": "none"}, "notes_on_the_results": {"notes": ["The parameters are for atoms at rest. Velocities are for the γ ray of 73 keV. The splitting has the sign of eQVzz, for the ground level's tabulated quadrupole moment Q of +751 mb (Stone, IAEA, INDC(NDS)-0833, 2021).", "At Ir, a coarser mesh of k-points changes the quadrupole splitting by 0.01 mm/s.", "By Löwdin's projections in the DFT code, Ir's d orbitals hold 8.08 electrons, and dxy + dx²−y² − (dxz + dyz)/2 − dz² is −0.26, with z along the axis of Vzz. These counts move charge from anions to cations, so they compare only between sites with like neighbours, and to about 0.03 electron. A positive imbalance makes Vzz more positive, but uneven p orbitals, which aren't counted, often outweigh it.", "The isomer shift is against Ir metal, from the density at the nucleus by a straight line that is fitted to the measured shifts of 7 sites. So few sites make the known error itself unsure, and five of them are complex ions, which we calculated in salts of our own choice."]}, "run_times": {"this_property": ["r²SCAN single point with electric field gradients (10 atoms, 1,350 k-points): 71 s on 4 vCPUs (Intel Xeon).", "r²SCAN single point with electric field gradients on a coarser k-mesh as a check (10 atoms, 676 k-points): 60 s on 4 vCPUs (Intel Xeon).", "r²SCAN single point (10 atoms, 288 k-points): 52 s on 4 vCPUs (Intel Xeon).", "Together these used 12 vCPU-minutes."]}}